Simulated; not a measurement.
{"formula": "Ag4Zn3Ga4", "space_group": "Pmmm", "property": "plasma frequency and Fermi velocity", "method": {"name": "r²SCAN", "program": "The DFT code and BoltzTraP2 26.3.1", "known_error": "In our tests on 28 metals, its plasma frequencies missed the measured ones by 13% in the median and were mostly too high, most of all in the magnets Fe and FeSn, at 1.7 and 2.6 times the measured."}, "notes": ["BoltzTraP2 interpolated the bands from 2210 irreducible k-points. The sums over the Fermi surface are at 300 K, without spin–orbit coupling. The plasma frequency is Drude's, unscreened. All electrons are taken to have one mean free path λ, which isn't calculated. Correlations that make electrons heavier are left out."], "values": {"plasma_frequency_eV": 6.99, "rms_fermi_velocity_1e5_m_per_s": 10.5, "resistivity_times_mean_free_path_1e-16_ohm_m2": 11.4, "lowest_plasma_frequency_eV": 5.81, "highest_plasma_frequency_eV": 7.64, "resistivity_times_mean_free_path_along_best_axis_1e-16_ohm_m2": 9.49, "resistivity_times_mean_free_path_along_worst_axis_1e-16_ohm_m2": 16.2}, "structure": {"cell": {"a": 2.82, "b": 2.877, "c": 22.665}, "sites": [["Ag", "2q", 0, 0, 0.3581], ["Ag", "2s", 0.5, 0, 0.0851], ["Zn", "1e", 0, 0.5, 0], ["Zn", "2t", 0.5, 0.5, 0.272], ["Ga", "2q", 0, 0, 0.1889], ["Ga", "2t", 0.5, 0.5, 0.4448]], "relaxed_in": "r²SCAN", "starting_structure": "a calculated one from the Alexandria database"}, "ground_state": {"method": "r²SCAN", "program": "dft", "energy_above_hull_meV_per_atom": 66, "magnetic_order": "none"}, "notes_on_the_results": {"notes": ["The plasma frequency is 7.64 eV along a, 7.38 along b and 5.81 along c, with a root mean square of 6.99. On their own k-mesh, these sums have 0.28 states per eV and atom at the Fermi level.", "The resistivity times λ is 9.49 × 10⁻¹⁶ Ω m² along a, 10.4 along b and 16.2 along c, with a harmonic mean of 11.4.", "The remaining notes are on the crystal's structure and ground state.", "The crystal's relaxation began in space group P-1 with 11 atoms in the primitive cell, and ended within 0.03 Å of the higher symmetry of space group Pmmm."]}, "run_times": {"this_property": ["r²SCAN single point with band energies, 9 runs (11 atoms, 242 k-points): from 14 s (bands at 113 k-points) to 99 s (bands at 792 k-points) on 16 vCPUs, summing to 5.1 min.", "BoltzTraP2, band interpolation and Boltzmann transport, 4 runs (11 atoms, 9 bands): from 14 s (113 irreducible k-points) to 44 s (2,210 irreducible k-points) on 4 vCPUs (AMD EPYC), summing to 93 s.", "Together these used 88 vCPU-minutes."]}}